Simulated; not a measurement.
{"formula": "Ba2Pd4ZnIn3", "space_group": "P-4m2", "property": "orbital make-up of the electronic states", "method": {"name": "r²SCAN, with Löwdin's projections of the states", "program": "our DFT code", "known_error": "In our tests on 61 crystals, our DFT code and VASP agreed within 0.05 eV on a centre and 1 point on a share nine times in ten, but another choice of orbitals often changes a share by 10 to 60% of itself, and typically moves a centre by 0.1 eV, or by 0.3 for an early metal's d and 0.7 for a metal's p."}, "notes": ["Our DFT code projects the states on free atoms' orbitals, made orthogonal by Löwdin's method, and our own script averages over energy, so counts and shares are approximate.", "A shell's centre is the mean energy of the middle 80% of its filled states, over all its element's atoms, and its marks are the means around their 10% and 90% points. Its count includes its share of the bonds, so a formally empty shell has one too.", "In our tests against measurement (in arXiv:1505.05245 and arXiv:2007.11150), r²SCAN put the d states of Zn and Cd 1.6 to 3.2 eV too high.", "Energies are from the Fermi level, and states are counted down to −12 eV, or −17 for Ba 5p, Zn 3d, In 5s and In 5p. A shell may have gaps between its marks, so its centre is a mean and needn't be a level. Weight in a distant band can pull a mark far out, and the centre too.", "Densities of states are of both spins, and are converged to about 5%, except beside narrow peaks and in dips. Those at the Fermi level are averaged over about 0.1 eV, so beside a steep edge they take in its tail.", "The rest of the states lies in shells that aren't named, such as most elements' outer s, or in no orbital, as between the atoms. Most metals' empty p shells aren't projected on, so their neighbours' counts and shares take in part of that weight.", "The empty d shell of Ba is projected on for the shares, and not for the counts.", "The d shell of Ba is wide enough to take in part of the neighbours' states, so its weight at the Fermi level can be too high.", "These states are calculated without spin–orbit coupling, which would split Ba 5p and In 5p."], "values": {"filled_shells": {"Ba 5p": {"electrons_per_atom": 6.0, "centre_eV": -13.67, "lower_mark_eV": -13.8, "upper_mark_eV": -13.2}, "Pd 4d": {"electrons_per_atom": 9.5, "centre_eV": -2.91, "lower_mark_eV": -3.9, "upper_mark_eV": -2.1}, "Zn 3d": {"electrons_per_atom": 10.0, "centre_eV": -7.22, "lower_mark_eV": -7.3, "upper_mark_eV": -7.1}, "In 5s": {"electrons_per_atom": 1.4, "centre_eV": -5.56, "lower_mark_eV": -7.0, "upper_mark_eV": -1.4}, "In 5p": {"electrons_per_atom": 2.2, "centre_eV": -2.35, "lower_mark_eV": -5.7, "upper_mark_eV": -0.3}}, "states_at_the_fermi_level_per_eV_per_atom": 0.54, "mean_states_per_eV_per_atom_in_ranges_from_the_fermi_level": {"−1.5 to 0 eV": 0.39, "−0.3 to 0 eV": 0.52, "0 to 0.3 eV": 0.54, "0 to 1.5 eV": 0.54}, "shares_at_the_fermi_level_percent": {"In 5p": 44, "Ba 5d": 22, "Pd 4d": 15, "In 5s": 4, "the rest": 14}, "states_at_the_fermi_level_per_eV_per_atom_of_its_element": {"Ba 5d": 0.59, "Pd 4d": 0.21, "Zn 3d": 0.006, "In 5s": 0.08, "In 5p": 0.8}}, "structure": {"cell": {"a": 4.798, "c": 10.417}, "sites": [["Ba", "2g", 0, 0.5, 0.2449], ["Pd", "1a", 0, 0, 0], ["Pd", "1b", 0.5, 0.5, 0], ["Pd", "2g", 0, 0.5, 0.6159], ["Zn", "1c", 0.5, 0.5, 0.5], ["In", "1d", 0, 0, 0.5], ["In", "2g", 0, 0.5, 0.8789]], "relaxed_in": "r²SCAN", "starting_structure": "a calculated one from the Alexandria database"}, "ground_state": {"method": "r²SCAN", "program": "our DFT code", "energy_above_hull_meV_per_atom": 50, "magnetic_order": "none"}, "notes_on_the_results": {"notes": ["Within 1.5 eV of the Fermi level the density of states, per eV and atom and averaged over about 0.1 eV, is highest (0.65) at +0.65 eV. Within 1.5 eV of the Fermi level it is lowest (0.29) at −1.30 eV."]}, "run_times": {"this_property": ["Our DFT code, r²SCAN single point with density of states, 2 runs (10 atoms, 256 k-points, 1,372-point k-mesh for the density of states): 38 to 43 s each on 16 vCPUs (AMD EPYC).", "Of these, the runs added for the analysis of the shells (methods run: r²SCAN) used 11 vCPU-minutes.", "Of these, the runs added for the analysis of the Fermi level (methods run: r²SCAN) used 10 vCPU-minutes.", "A calculation may also rest on runs that weren't added for it."]}}